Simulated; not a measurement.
{"formula": "GeNb(PO4)3", "space_group": "R3c", "property": "spin–orbit splittings at the band edges", "method": {"name": "r²SCAN with spin–orbit coupling", "program": "dft", "known_error": "In our tests on 11 semiconductors with no atom heavier than tellurium, r²SCAN's split-off energies were typically 5% under the measured ones (in Carrier and Wei, arXiv:cond-mat/0403409), while its gaps are usually too narrow, and its spin splittings have had only one test against measurement (Sakano et al., arXiv:1205.3005)."}, "notes": ["The bands, and so the gap, were made self-consistent with spin–orbit coupling, with no atom moved.", "The remaining notes are on the crystal's structure and ground state.", "In a wide-gap oxide of Ti, V, Nb, Ta, Mo or W, the gap in r²SCAN is typically 0 to 15% below the measured edge of absorption, by our tests."], "structure": {"cell": {"a": 8.474, "c": 21.699}, "sites": [["Ge", "6a", 0, 0, -0.0007], ["Nb", "6a", 0, 0, 0.2169], ["P", "18b", 0.0231, 0.2924, 0.104], ["O", "18b", 0.0166, 0.2045, 0.7625], ["O", "18b", 0.0523, 0.2049, 0.0472], ["O", "18b", 0.1606, 0.4732, 0.828], ["O", "18b", 0.193, 0.4747, 0.1131]], "relaxed_in": "r²SCAN", "starting_structure": "a calculated one from the Materials Project"}, "values": {"r²SCAN_gap_without_the_coupling_eV": 3.65, "r²SCAN_gap_with_the_coupling_eV": 3.63, "valence_top_at": "Γ", "conduction_bottom_at": "Γ", "valence_spin_splitting_meV": 0, "valence_spin_splitting_coefficient_α_eV_Å": "under 0.05", "conduction_spin_splitting_meV": 0, "conduction_spin_splitting_coefficient_α_eV_Å": "under 0.05"}, "ground_state": {"method": "r²SCAN", "program": "dft", "energy_above_hull_meV_per_atom": 1, "magnetic_order": "none"}, "notes_on_the_results": {"notes": ["Without the coupling, neither edge is a threefold level that lies clear of the other bands, so no split-off energy is given.", "Spins at the valence edge: the band's two branches lie within 1 meV of each other. Near Γ they have no splitting that is linear in k, or one with a coefficient under 0.05 eV Å. The fit gives about 0.014, which is too small to be resolved here.", "Spins at the conduction edge: the band's two branches lie within 1 meV of each other. Near Γ they have no splitting that is linear in k, or one with a coefficient under 0.05 eV Å. The fit gives about 0.029, which is too small to be resolved here."]}, "run_times": {"this_property": ["r²SCAN+SOC single point with band energies (34 atoms, 3×3×3 k-mesh, with a search for the band edges over many further k-points): 69 s on 16 vCPUs (AMD EPYC)."]}}